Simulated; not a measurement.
{"formula": "K5PuO6", "space_group": "C2/m", "property": "Bader charges", "method": {"name": "r²SCAN+U (U = 1 eV on Pu), with Bader's analysis of the density", "program": "our DFT code", "known_error": "In our tests on over 100 crystals, our DFT code's and VASP's mean charges of an element differed by 0.01 e in the median, and by about 0.3 e at most, in perchlorates, where our DFT code's match a calculation with all the electrons."}, "notes": ["A Bader charge is not an oxidation state: in a salt it's usually smaller, and in an alloy it also counts how the atoms share the space.", "Our own script averages the atoms' charges, and gives any maximum of the density on a bond between two like atoms of a non-metal or metalloid to those atoms.", "The values leave out spin–orbit coupling.", "The remaining notes are on the crystal's structure and ground state.", "With spin–orbit coupling a gap in r²SCAN+U is usually too narrow, so it needn't be nearer the real one than the gap without.", "r²SCAN+U can choose the wrong magnetic order, or give one to a crystal that really has none."], "caution": "The crystal's structure or ground state is in some doubt; see the notes after the results.", "structure": {"cell": {"a": 6.495, "b": 11.094, "c": 6.332, "beta": 110.59}, "sites": [["K", "2a", 0, 0, 0], ["K", "4g", 0, 0.3297, 0], ["K", "4h", 0, 0.1659, 0.5], ["Pu", "2d", 0, 0.5, 0.5], ["O", "4i", 0.3138, 0, 0.6943], ["O", "8j", 0.1948, 0.371, 0.7009]], "relaxed_in": "r²SCAN+U (U = 1 eV on Pu)", "starting_structure": "a calculated one from the Alexandria database"}, "values": {"mean_charges_e": {"K": 0.83, "Pu": 2.69, "O": -1.14}, "mean_basin_volumes_Å3": {"K": 19.9, "Pu": 13.3, "O": 16.8}}, "ground_state": {"method": "r²SCAN+U", "program": "our DFT code", "energy_above_hull_meV_per_atom": 0, "magnetic_order": "ferromagnetic", "kind_of_order_is_decided_in_this_method": false}, "notes_on_the_results": {"notes": ["The remaining notes are on the crystal's structure and ground state.", "The ground state's moments on plutonium are the spins alone, without the orbital moments that spin–orbit coupling brings. The real moments on plutonium, and their order, may be quite different, or they may vanish.", "The magnetic order is undecided, since the lowest states are too close to rank with confidence."]}, "run_times": {"this_property": ["Our DFT code, r²SCAN+U single point with Bader charges (12 atoms, 192 k-points, spin-polarised): 31 s on 16 vCPUs (Intel Xeon)."]}}